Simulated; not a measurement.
{"formula": "Ba2Np2O7", "space_group": "Imma", "property": "relaxed structure and formation energy", "method": {"name": "r²SCAN+U (U = 1 eV on Np)", "program": "dft", "known_error": "On 18 oxides and halides of Np and Pu in our tests, each left out of the fit of its elements' energies, it missed measured formation enthalpies by 0.04 eV per atom on average, but, partly against estimated enthalpies, it put some halides 0.05 to 0.27 too low."}, "notes": ["A learned potential took the relaxation's first steps, and DFT finished it. No distortion of lower symmetry was looked for, except any that an order of spins or orbitals brings, so the crystal may be unstable against one.", "The values with spin–orbit coupling rest on a further run, with no atom moved and the spins started along c. All the others leave it out.", "The hull is built from a list of measured and predicted phases of these elements, in the same method. Most of those were relaxed by a learned potential and then loosely by DFT, which in a few left the potential's cell as it was.", "The energies of the metals with a U, and of O₂, F₂ and Cl₂, each have a shift that is fitted to measured formation enthalpies.", "A label such as Ba1 counts that element's sites, in the structure's order.", "The formation energy is relative to bcc Ba, Np's fitted energy and O₂'s fitted energy.", "Our list of phases has no other structure of this formula, so none was compared.", "The moments on neptunium are the spins alone, without the orbital moment, which opposes the spin and is usually as large or larger. The real moments on neptunium, and their order, may be quite different, or they may vanish.", "Neptunium has no stable isotope, so this crystal is radioactive.", "The formation energy isn't corrected for spin–orbit coupling.", "In our tests on NpO₂ and PuO₂, the gap in r²SCAN+U was 0.9 to 1.4 eV too narrow (against the measured gaps in McCleskey et al., J. Appl. Phys. 113, 013515, 2013).", "With spin–orbit coupling a gap in r²SCAN+U is usually too narrow, so it needn't be nearer the real one than the gap without.", "r²SCAN+U can choose the wrong magnetic order, or give one to a crystal that really has none."], "caution": "Some of these results are doubtful; see the notes after them.", "structure": {"cell": {"a": 8.194, "b": 11.28, "c": 8.144}, "sites": [["Ba", "4a", 0, 0, 0], ["Ba", "4c", 0.25, 0.25, 0.25], ["Np", "4b", 0, 0, 0.5], ["Np", "4d", 0.25, 0.25, 0.75], ["O", "4e", 0, 0.25, 0.8416], ["O", "8h", 0, 0.0923, 0.2882], ["O", "16j", 0.2072, 0.1205, 0.5639]], "relaxed_in": "r²SCAN+U (U = 1 eV on Np)", "before_relaxation": {"source": "a guess, made by putting other elements into another crystal's structure, and relaxing or resizing it with learned potentials", "space_group": "Imma", "cell": {"a": 8.133, "b": 11.256, "c": 8.175}, "sites": [["Ba", "4a", 0, 0, 0], ["Ba", "4c", 0.25, 0.25, 0.25], ["Np", "4b", 0, 0, 0.5], ["Np", "4d", 0.25, 0.25, 0.75], ["O", "4e", 0, 0.25, 0.8383], ["O", "8h", 0, 0.092, 0.2884], ["O", "16j", 0.2069, 0.1196, 0.5649]]}}, "values": {"formation_energy_eV_per_atom": -3.329, "energy_above_hull_meV_per_atom": 15, "band_gap_eV": 1.26, "gap_is_direct": true, "least_direct_gap_eV": 1.26, "density_g_per_cm3": 7.59, "volume_Å3_per_atom": 17.11, "magnetic_order": "ferromagnetic", "kind_of_order_is_decided_in_this_method": true, "net_moment_μB_per_formula_unit": 4.0, "band_gap_with_spin_orbit_eV": 1.04, "dimensions_of_bonding": 3, "is_polar": false, "nearest_neighbours_Å": {"Np–O": 2.02, "Ba–O": 2.57}, "neighbours": {"Ba1": "8 O (2 at 2.57, 4 at 2.81 and 2 at 3.10 Å) [BaO₈ hexagonal bipyramid]", "Ba2": "8 O (4 at 2.73 and 4 at 2.97 Å)", "Np1 and Np2": "6 O at 2.02 to 2.24 Å [NpO₆ octahedron, uneven bonds, angles 81 to 99°]", "O1 and O3": "2 Np at 2.13 to 2.24 Å (135 to 140° apart) and 2 Ba at 2.81 to 3.10 Å", "O2": "1 Np at 2.02 Å and 3 Ba (1 at 2.57 and 2 at 2.73 Å)"}, "lowest_mixture_of_other_formulas": [{"formula": "Ba2NpO5", "space_group": "C2/c", "share_of_atoms": 0.727, "formation_energy_eV_per_atom": -3.226, "structure_is_from": "Alexandria"}, {"formula": "NpO2", "space_group": "Fm-3m", "share_of_atoms": 0.273, "formation_energy_eV_per_atom": -3.662, "structure_is_from": "the Materials Project"}], "energy_above_that_mixture_meV_per_atom": 15}, "notes_on_the_results": {"notes": ["Through its 8 O, Ba1 shares edges with 4 Ba and 6 Np, and corners with 2 Ba and 2 Np. Through its 8 O, Ba2 shares edges with 6 Ba and 6 Np. Through its 6 O, Np1 shares edges with 6 Ba, and corners with 2 Ba and 4 Np (Np–O–Np 135°). Through its 6 O, Np2 shares edges with 6 Ba, and corners with 6 Np (Np–O–Np 135 to 140°).", "The relaxed crystal is itself among the listed phases, one built by analogy with a form of Ba₂U₂O₇.", "The gap depends on the magnetic order: on the k-points of the final runs in r²SCAN+U, an order with opposed spins at +2.1 meV per Np has a gap about 0.3 eV wider than the given order's.", "Occupations of the f shells' natural orbitals, out of 1 for each spin, with U = 1 eV on Np: Np1, majority 0.99 × 2, 0.41, 0.19 × 2, 0.11, 0.07 and minority 0.25, 0.15 × 2, 0.08 × 2, 0.04, 0.00; Np2, majority 0.99 × 2, 0.32, 0.28, 0.17, 0.10 × 2 and minority 0.18 × 2, 0.16, 0.08 × 2, 0.05, 0.00. These 5f orbitals are found without spin–orbit coupling, which would mix them, so the real states are combinations of them.", "The electrons with a U may settle in several states, and this is the lowest that a search found in this cell.", "The band gap is direct, at Γ. Both edges of the gap belong to the majority spin."]}, "run_times": {"relaxation_and_ground_state": ["The learned potential PET-OMat, first guess at the structure, which DFT may not use (22 atoms): 12 s on 4 vCPUs (AMD EPYC).", "r²SCAN+U single point, 10 runs (22 atoms): from 43 s (3×3×3 k-mesh, light settings) to 2.7 min (3×3×3 k-mesh, spin-polarised, light settings) on 4 vCPUs (Intel Xeon), summing to 15 min.", "r²SCAN+U single point, 13 runs (spin-polarised): from 29 s (44 atoms, 16 k-points, light settings) to 8.5 min (44 atoms, 64 k-points) on 16 vCPUs, summing to 29 min.", "r²SCAN+U search for the lowest filling of the orbitals, 2 runs (22 atoms, 2×2×2 k-mesh, spin-polarised, light settings): 52 to 90 s each on 4 vCPUs (Intel Xeon).", "r²SCAN+U relaxation (22 atoms, 3×3×3 k-mesh, spin-polarised, 7 steps): 2.0 min on 16 vCPUs (Intel Xeon).", "r²SCAN+U single point with band energies, 3 runs (22 atoms, spin-polarised): from 44 s (16 k-points, bands at 13 k-points) to 3.4 min (128 k-points, bands at 56 k-points) on 16 vCPUs (Intel Xeon), summing to 6.0 min.", "r²SCAN+U+SOC single point with band energies, 2 runs (22 atoms, 16 k-points): 4.5 min (bands at 13 k-points) and 12 min (with a search for the band edges over many further k-points) on 16 vCPUs (Intel Xeon).", "Together these used 16 vCPU-hours."]}}